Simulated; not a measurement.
{"formula": "YRhSi2", "space_group": "R-3m", "property": "relaxed structure and formation energy", "method": {"name": "r²SCAN", "program": "dft", "known_error": "On alloys and other crystals with few anions or none in our tests, it missed measured formation enthalpies by 0.05 eV per atom and volumes by 1.5% on average. Its competing phases and elements may have used any of our builds. Put on one zero, their energies agreed within 0.13 meV per atom in nine of ten, but about one magnetic run in fifty ended in another state."}, "notes": ["The hull is built from a list of measured and predicted phases of these elements, in the same method. Most of those were relaxed by a learned potential and then loosely by DFT, which in a few left the potential's cell as it was.", "In our tests the cohesive energies of 22 transition metals missed by 0.4 eV per atom on average, and a compound carries its elements' errors in proportion.", "The states at the Fermi level are averaged over about 0.1 eV.", "The formation energy is relative to hcp Y (ferromagnetic in r²SCAN, unlike the real metal; the moments lower that metal by about 40 meV per Y atom), fcc Rh and diamond Si."], "values": {"formation_energy_eV_per_atom": -0.947, "energy_above_hull_meV_per_atom": 70, "cohesive_energy_eV_per_atom": 5.67, "band_gap_eV": 0.0, "states_at_fermi_level_per_eV_per_atom": 0.3, "unenhanced_sommerfeld_coefficient_mJ_per_K2_per_mol_of_atoms": 0.72, "density_g_per_cm3": 5.87, "volume_Å3_per_atom": 17.53, "magnetic_order": "none", "dimensions_of_bonding": 3, "is_polar": false, "nearest_neighbours_Å": {"Rh–Si": 2.42, "Y–Si": 2.96}, "neighbours": {"Y": "8 Si (6 at 2.96 and 2 at 3.13 Å) and 6 Rh at 3.40 Å", "Rh": "6 Si at 2.42 Å and 6 Y at 3.40 Å", "Si": "3 Rh at 2.42 Å, 3 Si at 2.68 Å and 4 Y (3 at 2.96 and 1 at 3.13 Å)"}, "lowest_mixture_of_other_formulas": [{"formula": "Y2Rh3Si5", "space_group": "C2/c", "share_of_atoms": 0.625, "formation_energy_eV_per_atom": -1.026, "structure_is_from": "the Materials Project"}, {"formula": "Y2RhSi3", "space_group": "P6_3/mmc", "share_of_atoms": 0.375, "formation_energy_eV_per_atom": -1.002, "structure_is_from": "the Materials Project"}], "energy_above_that_mixture_meV_per_atom": 70}, "structure": {"cell": {"a": 4.045, "c": 14.847}, "sites": [["Y", "3a", 0, 0, 0], ["Rh", "3b", 0, 0, 0.5], ["Si", "6c", 0, 0, 0.2107]], "relaxed_in": "r²SCAN", "before_relaxation": {"source": "a guess, made by putting other elements into a known structure and scaling its cell", "space_group": "R-3m", "cell": {"a": 3.86, "c": 16.449}, "sites": [["Y", "3a", 0, 0, 0], ["Rh", "3b", 0, 0, 0.5], ["Si", "6c", 0, 0, 0.201]]}}, "notes_on_the_results": {"notes": ["DFT reaches this structure both by itself and after a learned potential has taken the relaxation's first steps. No distortion of lower symmetry was looked for, except any that an order of spins or orbitals brings, so the crystal may be unstable against one.", "Another structure of this formula, one built by analogy in space group Cmcm, lies 40 meV per atom below the crystal. That structure has a formation energy of −0.987 eV per atom and 17.7 Å³ per atom, and is listed with 8 atoms in its primitive cell. On its own mesh of k-points, that structure's gap is zero in r²SCAN.", "No lower state came from starting with parallel or opposed spins."]}, "run_times": {"relaxation_and_ground_state": ["The learned potential PET-MAD, first guess at the structure, which DFT may not use (4 atoms): 8 s on 4 vCPUs (Intel Xeon).", "r²SCAN single point, 9 runs: from 5 s (4 atoms, 500 k-points, light settings) to 20 s (8 atoms, 250 k-points, spin-polarised, light settings) on 4 vCPUs (Intel Xeon), summing to 86 s.", "r²SCAN single point (8 atoms, 392 k-points, spin-polarised, light settings): 14 s on 16 vCPUs (Intel Xeon).", "r²SCAN relaxation, 3 runs (4 atoms): from 6 s (245 k-points, 4 steps) to 11 s (675 k-points, 4 steps) on 4 vCPUs (Intel Xeon), summing to 27 s.", "r²SCAN relaxation (4 atoms, 4,000 k-points, 5 steps): 11 s on 16 vCPUs (Intel Xeon).", "r²SCAN single point with band energies (4 atoms, 675 k-points, bands at 366 k-points): 11 s on 4 vCPUs (Intel Xeon).", "Together these used 15 vCPU-minutes."]}}